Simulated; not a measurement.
{"formula": "TaRu7", "space_group": "P-6m2", "property": "phonon spectrum", "method": {"name": "harmonic phonons by finite displacements in r²SCAN", "program": "The DFT code for the forces and phonopy 4.13 for the interpolation, with our own scripts for the force constants and sums", "known_error": "In our tests on crystals that r²SCAN makes metals without moments, the entropy at 298 K was typically 2% from the measured one and at worst 13% too low (13 crystals), the highest optical frequency at Γ, without any longitudinal shift, typically 4% and at worst 14% (14), and the zone's boundary wasn't tested."}, "notes": ["The force constants are from frozen waves at 6 distinct wavevectors, on a superlattice that is at least 10 Å across.", "The electrons are smeared by 0.15 eV, which weakens any anomaly that comes from the Fermi surface.", "The sums over the modes are given whether or not the crystal survives to each temperature, and leave out anharmonicity, thermal expansion and the electrons' part.", "The k-points can move a metal's low modes far: in our tests a denser mesh raised one by half in one metal, and made a large imaginary one real in another.", "An instability that the Fermi surface causes between the calculated wavevectors could be missed, as could a weak one to a uniform strain.", "The Debye temperature is that of a Debye spectrum with the same mean frequency, and can lie far from the usual one, which rests on the sound waves.", "The dispersion's lines are in the reciprocal axes of the conventional cell, and run from Γ up to the wave that doubles the primitive cell. A point with * is interpolated, which is least sure for the lowest branches, and can make a real mode imaginary.", "The values leave out spin–orbit coupling."], "structure": {"cell": {"a": 5.467, "c": 4.331}, "sites": [["Ta", "1a", 0, 0, 0], ["Ru", "1d", "1/3", "2/3", 0.5], ["Ru", "3j", 0.4965, 0.5035, 0], ["Ru", "3k", 0.8284, 0.1716, 0.5]], "relaxed_in": "r²SCAN", "starting_structure": "an ordered model of a disordered alloy, made by putting other elements into a structure from the Materials Project or the Crystallography Open Database and relaxing it with the learned potential PET-OMat"}, "values": {"has_imaginary_modes": false, "highest_frequency_cm-1": 253, "optical_frequencies_at_gamma_cm-1": [103, 103, 129, 133, 145, 145, 155, 155, 161, 161, 184, 184, 187, 192, 192, 193, 193, 222, 222, 227, 229], "frequencies_at_zone_boundary_cm-1": {"M": [97, 101, 110, 119, 146, 150, 158, 158, 162, 164, 174, 180, 183, 184, 191, 191, 191, 210, 213, 214, 219, 224, 227, 233], "A": [99, 99, 107, 115, 115, 124, 124, 153, 159, 159, 169, 169, 173, 174, 174, 190, 192, 202, 222, 222, 241, 242, 242, 253], "L": [107, 118, 125, 130, 145, 150, 158, 159, 161, 164, 168, 169, 187, 199, 200, 217, 217, 223, 227, 231, 235, 238, 241, 246]}, "dispersion_cm-1": {"(ζ, 0, 0)": {"ζ = 0": [0, 0, 0, 103, 103, 129, 133, 145, 145, 155, 155, 161, 161, 184, 184, 187, 192, 192, 193, 193, 222, 222, 227, 229], "ζ = 1/8*": [32, 32, 58, 107, 112, 129, 136, 147, 151, 154, 155, 164, 168, 181, 184, 188, 192, 192, 195, 199, 223, 223, 226, 230], "ζ = 1/4*": [61, 61, 108, 113, 129, 133, 145, 153, 154, 155, 164, 173, 175, 181, 184, 188, 191, 199, 203, 209, 221, 224, 224, 231], "ζ = 3/8*": [85, 87, 114, 125, 137, 151, 154, 156, 159, 160, 168, 175, 182, 183, 189, 190, 191, 207, 210, 215, 216, 224, 226, 233], "ζ = 1/2": [97, 101, 110, 119, 146, 150, 158, 158, 162, 164, 174, 180, 183, 184, 191, 191, 191, 210, 213, 214, 219, 224, 227, 233]}, "(ζ, ζ, 0)": {"ζ = 0": [0, 0, 0, 103, 103, 129, 133, 145, 145, 155, 155, 161, 161, 184, 184, 187, 192, 192, 193, 193, 222, 222, 227, 229], "ζ = 1/6*": [70, 72, 117, 121, 129, 133, 151, 152, 156, 159, 166, 173, 175, 183, 186, 191, 191, 202, 203, 212, 219, 224, 225, 232], "ζ = 1/4*": [96, 100, 127, 128, 137, 145, 153, 157, 167, 168, 173, 174, 181, 182, 191, 192, 199, 204, 213, 214, 218, 224, 228, 232], "ζ = 1/3*": [106, 116, 123, 134, 134, 147, 155, 157, 167, 176, 176, 179, 181, 184, 190, 195, 198, 205, 211, 218, 219, 225, 229, 231], "ζ = 1/2": [97, 101, 110, 119, 146, 150, 158, 158, 162, 164, 174, 180, 183, 184, 191, 191, 191, 210, 213, 214, 219, 224, 227, 233]}, "(0, 0, ζ)": {"ζ = 0": [0, 0, 0, 103, 103, 129, 133, 145, 145, 155, 155, 161, 161, 184, 184, 187, 192, 192, 193, 193, 222, 222, 227, 229], "ζ = 1/8*": [35, 35, 62, 108, 108, 121, 132, 132, 135, 157, 157, 169, 169, 186, 187, 188, 188, 192, 192, 194, 226, 226, 231, 233], "ζ = 1/4": [64, 64, 104, 117, 117, 123, 123, 126, 142, 154, 154, 174, 174, 176, 186, 186, 187, 197, 202, 202, 234, 234, 236, 243], "ζ = 3/8*": [86, 86, 104, 121, 121, 123, 123, 150, 155, 155, 172, 172, 172, 173, 179, 179, 189, 201, 216, 216, 240, 240, 241, 250], "ζ = 1/2": [99, 99, 107, 115, 115, 124, 124, 153, 159, 159, 169, 169, 173, 174, 174, 190, 192, 202, 222, 222, 241, 242, 242, 253]}}, "density_of_states": {"bin_width_cm-1": 20, "percent_of_modes": [0, 0, 0, 1, 3, 8, 11, 10, 18, 16, 12, 17, 3]}, "mean_frequency_cm-1": 176, "mean_frequency_by_element_cm-1": {"Ta": 132, "Ru": 182}, "debye_temperature_of_the_mean_frequency_K": 337, "widest_gap_cm-1": 0, "zero_point_energy_meV_per_atom": 32.7, "vibrational_free_energy_meV_per_atom": {"50 K": 32, "100 K": 30, "200 K": 14, "298 K": -13, "600 K": -139, "1000 K": -364}, "vibrational_entropy_J_per_K_mol_atoms": {"50 K": 1.7, "100 K": 8.6, "200 K": 21.7, "298 K": 30.7, "600 K": 47.6, "1000 K": 60.2}, "isochoric_heat_capacity_J_per_K_mol_atoms": {"50 K": 5.1, "100 K": 15.1, "200 K": 21.7, "298 K": 23.4, "600 K": 24.6, "1000 K": 24.8}, "isochoric_specific_heat_at_298_K_J_per_g_K": 0.211, "mean_on_site_force_constant_N_per_m": {"Ta": 204, "Ru": 207}, "rms_displacement_along_one_axis_at_298_K_Å": {"Ta": 0.055, "Ru": 0.054}, "rms_displacement_along_one_axis_at_0_K_Å": {"Ta": 0.028, "Ru": 0.031}, "rms_displacement_by_axis_at_298_K_Å": {"Ta": {"c": 0.058, "perpendicular to c": 0.053}, "Ru": {"c": 0.055, "perpendicular to c": 0.053}}}, "ground_state": {"method": "r²SCAN", "program": "dft", "energy_above_hull_meV_per_atom": 39, "magnetic_order": "none"}, "notes_on_the_results": {"notes": ["The zone's boundary is listed only where a wave doubles the cell. The softest mode there has 57% of its kinetic energy on Ta and 43% on Ru, and moves the atoms mostly perpendicular to c. Ta moves furthest.", "The spectrum has no gap wider than 6 cm⁻¹."]}, "run_times": {"this_property": ["r²SCAN single point (8 atoms, 1,200 k-points): 16 s on 4 vCPUs (AMD EPYC).", "r²SCAN single point, 36 runs: from 20 s (8 atoms, 1,200 k-points) to 4.4 min (32 atoms, 300 k-points) on 16 vCPUs, summing to 73 min.", "phonopy, phonon spectrum and thermal properties from given force constants (8 atoms): 2 s on 4 vCPUs (AMD EPYC).", "phonopy, phonon density of states from given force constants (8 atoms): 1 s on 4 vCPUs (Intel Xeon).", "phonopy, phonon dispersion from given force constants (8 atoms): 1 s on 4 vCPUs (Intel Xeon).", "Together these used 19 vCPU-hours."]}}